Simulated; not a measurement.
{"formula": "La2Ni3Rh", "space_group": "R-3m", "property": "electric field gradients and quadrupole couplings", "method": {"name": "r²SCAN", "program": "our DFT code", "known_error": "In our tests on 74 crystals, 83 quadrupole couplings of various elements lay typically 10% from the measured ones, and within 25% four times in five, though small ones can be far off."}, "notes": ["The gradients are for atoms at rest. Vzz is the tensor's principal value of largest size. A coupling is the size of eQVzz/h, for the isotope's tabulated quadrupole moment Q (Stone, IAEA, INDC(NDS)-0833, 2021).", "The gradient at Ni is less sure than the known error says. In our repeats of gradients over 0.3 × 10²¹ V/m² that passed our other checks, our DFT code's and VASP's sizes differed by over a quarter at 17 of 48 sites of Ni and 12 of 44 of Ir, against 4% of all others."], "caution": "Some of these results are doubtful; see the notes after them.", "structure": {"cell": {"a": 5.138, "c": 13.242}, "sites": [["La", "6c", 0, 0, 0.3774], ["Ni", "9d", 0.5, 0, 0.5], ["Rh", "3a", 0, 0, 0]], "relaxed_in": "r²SCAN", "starting_structure": "a calculated one from the Alexandria database"}, "values": {"sites": {"La": {"Vzz_1e21_V_per_m2": -1.0, "asymmetry": 0.0, "Vzz_axis": "along c (towards a neighbouring La)", "isotope": "139La", "quadrupole_coupling_size_MHz": 4.96, "highest_NQR_line_MHz": 1.06}, "Ni": {"Vzz_1e21_V_per_m2": 3.3, "asymmetry": 0.99, "isotope": "61Ni", "quadrupole_coupling_size_MHz": 12.9, "highest_NQR_line_MHz": 7.44}, "Rh": {"Vzz_1e21_V_per_m2": -12.6, "asymmetry": 0.0}}}, "ground_state": {"method": "r²SCAN", "program": "our DFT code", "energy_above_hull_meV_per_atom": 42, "magnetic_order": "none"}, "notes_on_the_results": {"notes": ["At Ni and Rh, a coarser mesh of k-points may change the gradient by up to a quarter, or by 0.04 × 10²¹ V/m² where it is small.", "Where the asymmetry is near 1, Vzz's sign and axis say little."]}, "run_times": {"this_property": ["Our DFT code, r²SCAN single point with electric field gradients (6 atoms, 16×16×16 k-mesh): 19 s on 16 vCPUs (AMD EPYC).", "Our DFT code, r²SCAN single point with electric field gradients (6 atoms, 2,000 k-points): 30 s on 4 vCPUs (AMD EPYC).", "Together these used 7.1 vCPU-minutes."]}}